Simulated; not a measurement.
{"formula": "Sc4GeTe4", "space_group": "C2/m", "property": "vacancy", "of": {"defect": "Sc vacancy", "site": ["Sc", "4i", 0.4105, 0, 0.0923], "charge": 0}, "method": {"name": "r²SCAN+rVV10 supercell, relaxed in a fixed cell", "program": "dft", "known_error": "In 25 pure metals the vacancy's energy was 0.3 eV from the measured one on average and up to 1.1 eV off; no alloy or metallic compound was checked, and of magnetic compounds only two oxides, whose O vacancies were 0.3 and 0.9 eV too high."}, "notes": ["It is in a supercell of 54 atoms that repeats every 10.7 Å.", "In the compound the chemical potential of Sc is at most its element's, and wherever it is lower, the vacancy costs less by as much.", "An element's sites are numbered in the order in which the structure lists them.", "The values leave out spin–orbit coupling."], "caution": "Some of these results are doubtful; see the notes after them.", "values": {"formation_energy_with_its_atom_put_in_its_element_eV": 4.71, "the_same_with_no_atom_moved_eV": 4.86, "element_as": "hcp Sc (space group P6_3/mmc, ferromagnetic in r²SCAN+rVV10, unlike the real metal; the moments lower that metal by about 40 meV per Sc atom)", "change_of_net_moment_muB": null}, "structure": {"cell": {"a": 13.596, "b": 4.059, "c": 10.013, "beta": 120.19}, "sites": [["Sc", "4i", 0.1911, 0, 0.2891], ["Sc", "4i", 0.4105, 0, 0.0923], ["Ge", "2a", 0, 0, 0], ["Te", "4i", 0.1949, 0, 0.799], ["Te", "4i", 0.3987, 0, 0.5968]], "relaxed_in": "r²SCAN+rVV10", "starting_structure": "a calculated one from the Alexandria database"}, "ground_state": {"method": "r²SCAN+rVV10", "program": "dft", "energy_above_hull_meV_per_atom": 3, "magnetic_order": "none"}, "notes_on_the_results": {"notes": ["Of the sites that DFT relaxed, the cheapest is Sc2.", "Relaxing moves the nearest atoms: 2 Ge by 0.02 Å inwards; 4 Te by between 0.11 Å inwards and 0.01 Å outwards.", "A learned potential (PET-OMat) gave DFT its first guesses, and found no other low minimum by pushing the atoms around this vacancy. Also relaxed: Sc1, 0.07 eV higher (its largest move is Te's 0.08 Å).", "It came out with a moment of 1.1 μB, which isn't settled, since r²SCAN gives false moments to some non-magnetic metals.", "The remaining notes are on the crystal's structure and ground state.", "Spin–orbit coupling takes the ground state's density of states at the Fermi level from 0.09 to 0.12 per eV per atom."]}, "run_times": {"this_property": ["The learned potential PET-OMat, relaxations of a supercell with a vacancy (53 atoms, 2 defect positions): 25 s on 16 vCPUs (Intel Xeon).", "r²SCAN+rVV10 relaxation in a fixed cell, 5 runs (16 k-points): from 53 s (54 atoms, 4 steps) to 3.5 min (53 atoms, spin-polarised, 6 steps) on 16 vCPUs (Intel Xeon), summing to 11 min.", "r²SCAN+rVV10 single point, 7 runs (53 atoms, spin-polarised): from 50 s (16 k-points) to 10 min (128 k-points) on 16 vCPUs, summing to 29 min.", "r²SCAN+rVV10 single point (53 atoms, 16 k-points, spin-polarised): 4.1 min on 4 vCPUs (Intel Xeon 6975P-C).", "r²SCAN+rVV10 single point (9 atoms, 96 k-points): 20 s on 4 vCPUs (Intel Xeon 6975P-C).", "r²SCAN+rVV10 single point (9 atoms, 768 k-points): 4 s on one H100 GPU.", "Together these used 11 vCPU-hours and 4 s of an H100.", "Its runs, timed or not, include those on the perfect crystal, but not any shared ones behind its element's energy."]}}